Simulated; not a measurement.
{"formula": "AuZnIn4", "space_group": "P4/mmm", "property": "optical response and colour of a metal", "method": {"name": "r²SCAN", "program": "dft", "known_error": "In our tests on 21 metals, its reflectance near 633 nm missed the measured one by 4 percentage points in the median, but by 19 to 28 in copper, TiN and AuAl₂, and in an earlier test by 38 in VN."}, "notes": ["The spectrum is that of independent particles, without local fields or spin–orbit coupling. The free electrons' damping isn't calculated, but taken as 0.1 eV. The transitions between bands are smeared by 0.1 eV, and their lifetimes, which would smooth peaks and dips, are left out.", "A reflectance is a flat surface's at normal incidence, and the colour is that of its mirror reflection in daylight. They and ε are means over polarisations. The film is free-standing and has that mean ε, and the sunlight is AM1.5G. The sphere is far smaller than the wavelength, and a value for a range is a mean over photon energy. The dip is the lowest clear local minimum from 390 to 750 nm, and its place is only rough.", "The lowest plasmon is taken as the first energy at which ε₁ rises through zero with an ε₂ under 2, or under 5 if that zero is sharp. The strongest peak of energy loss can lie far higher. Over 8 eV ε₁ often grazes zero, so the plasmon can be many eV wide, and another zero could have counted. Its energy hasn't been tested against measurement."], "values": {"unscreened_plasma_energy_of_free_electrons_eV": 7.09, "polarisation_of_plasmon_and_onset": "none, as they are those of the mean ε", "lowest_plasmon_eV": 10.92, "interband_onset_eV": null, "reflectance_percent": {"450 nm": 77, "550 nm": 83, "633 nm": 81, "650 nm": 81}, "permittivity_at_633_nm": {"ε1": -34, "ε2": 30}, "dip_in_reflectance": {"wavelength_nm": 430, "reflectance_percent": 76}, "interband_ε2": {"0.5 eV": 95, "0.75 eV": 50, "1 eV": 32, "1.25 eV": 34, "1.5 eV": 52, "2 eV": 26, "3 eV": 9.1, "5 eV": 2.6}, "plasmonic_quality_−ε1/ε2_at_633_nm": 1.1, "colour_CIELAB": {"L*": 93, "a*": -2, "b*": 3, "C*": 4}, "sunlight_absorbed_by_an_opaque_piece_percent": 21, "daylight_through_a_10_nm_film_percent": 15, "width_of_hyperbolic_range_eV": 0.0, "absorption_of_a_small_sphere_in_water_um2_per_um3": {"400 to 700 nm": 8.0, "700 to 1350 nm": 2.7}, "mean_interband_ε2_from_800_to_2500_nm": 46}, "structure": {"cell": {"a": 4.616, "c": 6.611}, "sites": [["Au", "1a", 0, 0, 0], ["Zn", "1d", 0.5, 0.5, 0.5], ["In", "4i", 0, 0.5, 0.2525]], "relaxed_in": "r²SCAN", "starting_structure": "a guess, made by putting other elements into another crystal's structure, and relaxing or resizing it with learned potentials"}, "ground_state": {"method": "r²SCAN", "program": "dft", "energy_above_hull_meV_per_atom": 0, "magnetic_order": "none"}, "notes_on_the_results": {"notes": ["The free electrons' plasma energy is 7.09 eV (7.1 across c and 7.0 along c). With the transitions between bands, the lowest plasmon lies at 10.92 eV, where the mean ε₁ rises through zero and ε₂, with the free electrons' part, is 0.72.", "Up to 8 eV, the mean ε₂ of the transitions between bands has a local peak of 53 at 1.6 eV. It is already over 1 at 0.3 eV, the lowest energy that is looked at, so no onset is given. A clear window, in which it stays under 1 just above the plasmon, is looked for only where the plasmon lies under 5 eV.", "The absorption of a small sphere of it in water has no strong, clear peak between 0.5 and 5 eV, but rises to 165 μm² per μm³ by 5 eV. The sphere's plasmon needs ε₁ near −3.5 and a small ε₂.", "From 1.39 eV to 1.44 eV, ε₁ is negative for one polarisation and positive for another. But to count as hyperbolic it has to be larger in size than ε₂ in both, and no such range is 0.05 eV wide. Within that stretch it comes nearest at 1.40 eV, where ε is −12 + 46i across c and 0.58 + 42i along c."]}, "run_times": {"this_property": ["r²SCAN single point with independent-particle optics (6 atoms, 400 k-points, 100-point k-mesh for the optics, 84 bands, k·p interpolation between the k-points): 43 s on 4 vCPUs (AMD EPYC)."]}}